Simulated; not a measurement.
{"formula": "WMoO6", "space_group": "Amm2", "property": "relaxed structure and formation energy", "method": {"name": "r²SCAN", "program": "dft", "known_error": "On oxides and halides in our tests, it missed measured formation enthalpies by 0.07 eV per atom and volumes by 1% on average. Its competing phases and elements may have used one too. Put on one zero, their energies agreed within 0.13 meV per atom in nine of ten, but about one magnetic run in fifty ended in another state."}, "notes": ["A learned potential took the relaxation's first steps, and DFT finished it. No distortion of lower symmetry was looked for, except any that an order of spins or orbitals brings, so the crystal may be unstable against one.", "The values with spin–orbit coupling rest on a further run, with no atom moved. All the others leave it out.", "The hull is built from a list of measured and predicted phases of these elements, in the same method. Most of those were relaxed by a learned potential and then loosely by DFT, which in a few left the potential's cell as it was.", "In our tests the cohesive energies of 22 transition metals missed by 0.4 eV per atom on average, and a compound carries its elements' errors in proportion.", "A label such as O1 counts that element's sites, in the structure's order.", "The formation energy is relative to bcc W, bcc Mo and O₂ molecules.", "The relaxed crystal is itself among the listed phases, one from the Materials Project.", "The gap in r²SCAN is typically 20 to 30% too narrow, by our tests."], "values": {"formation_energy_eV_per_atom": -2.184, "energy_above_hull_meV_per_atom": 7, "cohesive_energy_eV_per_atom": 6.01, "band_gap_eV": 1.85, "gap_is_direct": false, "least_direct_gap_eV": 1.93, "density_g_per_cm3": 5.53, "volume_Å3_per_atom": 14.1, "magnetic_order": "none", "formation_energy_with_spin_orbit_eV_per_atom": -2.176, "band_gap_with_spin_orbit_eV": 1.78, "least_direct_gap_with_spin_orbit_eV": 1.91, "dimensions_of_bonding": 3, "is_polar": true, "nearest_neighbours_Å": {"Mo–O": 1.73, "W–O": 1.76}, "neighbours": {"W": "6 O (2 at 1.76, 2 at 1.89 and 2 at 2.16 Å) [WO₆ octahedron, uneven bonds, angles 81 to 100°]", "Mo": "6 O (2 at 1.73, 2 at 1.89 and 2 at 2.21 Å) [MoO₆ octahedron, uneven bonds, angles 79 to 103°]", "O1": "1 Mo at 1.89 Å and 1 W at 1.89 Å (Mo–O–W 178°)", "O2": "2 W at 1.76 and 2.16 Å (170° apart)", "O3": "2 Mo at 1.73 and 2.21 Å (168° apart)"}, "shortest_distances_of_other_pairs_Å": {"W–Mo": 3.77, "W–W": 3.91, "Mo–Mo": 3.91}, "lowest_mixture_of_other_formulas": [{"formula": "MoO3", "space_group": "P2_1/c", "share_of_atoms": 0.5, "formation_energy_eV_per_atom": -2.069, "structure_is_from": "the Materials Project"}, {"formula": "WO3", "space_group": "Pbcn", "share_of_atoms": 0.5, "formation_energy_eV_per_atom": -2.313, "structure_is_from": "the Materials Project"}], "energy_above_that_mixture_meV_per_atom": 7}, "structure": {"cell": {"a": 7.364, "b": 5.512, "c": 5.559}, "sites": [["W", "2a", 0, 0, 0], ["Mo", "2b", 0.5, 0, 0.1482], ["O", "4c", 0.2509, 0, 0.0693], ["O", "4d", 0, 0.2455, 0.7965], ["O", "4e", 0.5, 0.2443, 0.3425]], "relaxed_in": "r²SCAN", "before_relaxation": {"source": "a calculated one from the Materials Project", "space_group": "Amm2", "cell": {"a": 7.396, "b": 5.498, "c": 5.547}, "sites": [["W", "2a", 0, 0, 0], ["Mo", "2b", 0.5, 0, 0.1407], ["O", "4c", 0.2518, 0, 0.0627], ["O", "4d", 0, 0.2474, 0.7929], ["O", "4e", 0.5, 0.2444, 0.3351]]}}, "notes_on_the_results": {"notes": ["Through its 6 O, W shares corners with 4 W (W–O–W 170°) and 2 Mo. Through its 6 O, Mo shares corners with 2 W and 4 Mo (Mo–O–Mo 168°).", "The MoO₃ in the mixture lies 28 meV per atom below a measured form, which is in space group Pnma (COD 9014987).", "Another structure of this formula, one from our own calculations in space group Pmn2_1, lies 4 meV per atom below the crystal, which counts as a tie, and its volume is about 4% smaller.", "No moments survive from a start with parallel spins.", "The band gap is indirect, from the zone-boundary point k = (0, 0, 1) to Γ. The least direct gap lies at the zone-boundary point k = (0, 0.5, 0.5). Here k is in the reciprocal axes of the conventional cell."]}, "run_times": {"relaxation_and_ground_state": ["r²SCAN single point, 3 runs (8 atoms): from 3 s (75 k-points) to 14 s (392 k-points) on 4 vCPUs (AMD EPYC), summing to 26 s.", "r²SCAN relaxation (8 atoms, 72 k-points, 7 steps): 11 s on 4 vCPUs (AMD EPYC).", "r²SCAN single point with band energies, 3 runs (8 atoms, 72 k-points): from 3 s (bands at 11 k-points) to 16 s (bands at 123 k-points) on 4 vCPUs (AMD EPYC), summing to 24 s.", "r²SCAN+SOC single point with band energies (8 atoms, 75 k-points, bands at 11 k-points): 7 s on 4 vCPUs (AMD EPYC).", "Together these used 4.5 vCPU-minutes."]}}